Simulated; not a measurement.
{"formula": "CuSbSe2", "space_group": "Pnma", "property": "point defect", "of": {"defect": "Mg on Cu's site"}, "method": {"name": "r²SCAN+rVV10 supercell at one k-point, searched from several starting structures in PBEsol, corrected for its size, and set against HSE06's band edges", "program": "VASP 6.6.1, with our DFT code for the band edges and the permittivity, and pydefect 0.10.1 for the correction", "known_error": "Twenty donors' levels were 0.15 eV from measured ones on average, but the seven deeper than 0.1 eV were 0.4 off and the worst 1.4; formation energies were 0.5 eV off for Schottky and Frenkel pairs, nearly all in halides, and a like calculation of neutral oxygen vacancies was 0.8 eV off."}, "notes": ["Charges from +1 to −1 were calculated, in a supercell of 64 atoms whose images lie 10.2 Å apart. There, at one mean-value k-point, away from Γ, VASP relaxed ten defect structures with PBEsol, and then, with r²SCAN+rVV10, the best at each charge that the defect held. A relaxation stops, often at its first step in the second functional, once it is predicted to gain under 4 meV more in the first or 8 meV in the second, and that gain is counted. One that runs out of steps may have up to 50 meV left. The size correction (after Kumagai and Oba) uses a static permittivity of 16 to 55 by axis.", "Only the nearest neighbours are listed, so longer bonds may be left out.", "The remaining notes are on the crystal's structure and ground state.", "r²SCAN+rVV10 puts Cu's and Ag's filled d levels too high, so such a compound's gap is typically 0.6 to 1.1 eV too narrow, and can close."], "caution": "Some of these results are doubtful; see the notes after them.", "values": {"host_band_gap_eV": 1.21, "stable_charges": [1, 0], "transition_levels": [{"charges": "+1/0", "above_valence_band_eV": 1.2, "below_conduction_band_eV": 0.01, "kind": "shallow donor"}], "formation_energy_with_fermi_level_at_valence_band_top_eV": {"+1": 0.13, "0": 1.33}, "formation_energy_with_fermi_level_in_mid_gap_eV": 0.73, "growth_for_these_energies": {"favours_the_defect": "most", "chemical_potentials_from_elements_at_0_K_eV": {"Mg": -2.46, "Cu": -0.02}, "in_equilibrium_with": ["elemental Sb", "solid Sb₂Se₃ from the Materials Project", "solid MgSe from the Materials Project"]}}, "structure": {"cell": {"a": 6.347, "b": 3.969, "c": 14.923}, "sites": [["Cu", "4c", 0.2462, 0.25, 0.1716], ["Sb", "4c", 0.2749, 0.25, 0.9404], ["Se", "4c", 0.1213, 0.25, 0.3236], ["Se", "4c", 0.3756, 0.25, 0.5972]], "relaxed_in": "r²SCAN+rVV10", "starting_structure": "a calculated one from the Materials Project"}, "ground_state": {"method": "r²SCAN+rVV10", "program": "our DFT code", "energy_above_hull_meV_per_atom": 0, "magnetic_order": "none"}, "notes_on_the_results": {"notes": ["Aligned by the mean electrostatic potential, HSE06's valence-band top lies 0.41 eV below r²SCAN+rVV10's, and its conduction-band bottom 0.09 eV above r²SCAN+rVV10's, whose gap is 0.70 eV with the supercell's settings. These values leave out spin–orbit coupling, which narrows the ground state's gap by 0.04 eV. Unless it is said below, a deep level stays put while those edges move, so its depth changes by that edge's shift.", "The level (+1/0) is shallow: no deeper state of its electron was found by a search that began in PBEsol, and a hydrogen-like model with a calculated band mass of 0.51 free-electron masses binds it by roughly 0.01 eV.", "At a charge of +1, it has 4 Se at 2.50 to 2.55 Å, where Cu had 4 Se at 2.40 Å.", "At a charge of −1 the extra electrons spread widely from each of the search's usual starting structures that settled in PBEsol, whose conduction band lies too low. So four distorted starting structures were relaxed again at a k-point where that band lies 0.48 eV higher. None gave a settled structure with those electrons localised in the gap. A DX centre isn't ruled out."]}, "run_times": {"this_property": ["Our DFT code, r²SCAN single point, 2 runs (16 atoms): 11 s (24 k-points) and 31 s (112 k-points) on 4 vCPUs (AMD EPYC).", "Our DFT code, r²SCAN single point with band energies, 3 runs (16 atoms, 72 k-points): from 9 s (bands at 32 k-points) to 17 s (bands at 95 k-points) on 16 vCPUs (AMD EPYC), summing to 36 s.", "Our DFT code, r²SCAN single point with band energies, 2 runs (16 atoms): 22 s (72 k-points, bands at 6 k-points) and 24 s (64 k-points, bands at 4 k-points) on 4 vCPUs (AMD EPYC).", "Our DFT code, HSE06 single point with band energies (16 atoms, 64 k-points, bands at 3 k-points): 3.3 min on 32 vCPUs (AMD EPYC).", "Our DFT code, HSE06 single point (16 atoms, 64 k-points): 2.2 min on 32 vCPUs (AMD EPYC).", "Our DFT code, r²SCAN DFPT Γ-point phonons, permittivity and Born charges with their ground state (16 atoms, 72 k-points, 200-point k-mesh for the density and further k-points of its own for the field's response): 6.0 min on 16 vCPUs (AMD EPYC).", "pydefect, finite-size charge corrections, 9 runs: 2 to 3 s each on 4 vCPUs (AMD EPYC), summing to 25 s.", "Its runs, timed or not, include those on the perfect crystal, and any on an element, but not those behind its hull of competing phases."]}}